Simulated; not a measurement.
{"step": "CH3O* + NH3* → CH3OH* + NH2*", "face": "ε-TaN(10-11)", "about": "Part of a network of reactions for the thermal atomic layer deposition of TaN on itself. The slab was cut from the crystal at rev-vdW-DF2's lattice (a = 5.210, c = 2.913 Å), and is 9.2 Å thick, with its lowest 58% of atoms held and N outermost. In rev-vdW-DF2 it had the lowest surface energy of 12 endings with the film's own formula, of 4 low-index faces that aren't polar, each in its smallest cell. In rev-vdW-DF2's tests of this slab with Cl, CO and an adatom, a finer k-mesh than the energies' moved an energy of adsorption by up to 0.02 eV (0.7%), a wider cell (where the site was the same) by 0.006 eV (0.3%), and more held layers by 0.03 eV (1.1%), where the percentages are of those energies' mean size. Vibrations are taken on a rigid slab, so by the reduced mass the stretch of a bond to one of its N, other than H's, can be a quarter or more too low. The film is taken to be this form of the crystal, though it may grow in another, or be amorphous.", "method": "Plane-wave PAW DFT in our DFT code. rev-vdW-DF2 made the structures and vibrations, from starts that learned potentials proposed, and r²SCAN+rVV10, optB88-vdW and RPBE are single points on those structures. optB88-vdW is close kin to rev-vdW-DF2, so their agreement shows little, and RPBE has no dispersion, so it binds large fragments too weakly. A star marks what is adsorbed. Each fragment is alone in its cell on a clean face, where a film that grows is crowded and rough. Energies are electronic, with no zero-point energy unless they say so. The slab is Ta48N48, with its lowest 56 atoms held, in a cell of 1.12 nm² by 25 Å, with a dipole correction. Its k-mesh is 2×2 shifted for structures and 3×3 shifted for energies, which are extrapolated from a Gaussian smearing of 0.2 eV. Each energy had a search for lower electronic states. rev-vdW-DF2's also tested for a magnet, and the other methods have spin only where it found one. Wavenumbers are with the slab held still, so by the reduced mass the stretch of a bond to one of its atoms is too low, by up to about half where that atom is much the lighter. Reactants and products are each at their lowest found, and apart, from runs that aren't among those timed here. Atoms count as bonded within 1.22 times the sum of their covalent radii plus 0.1 Å, and hollows of different stacking aren't told apart.", "search": "The learned potential PET-MAD began 18 scans and 40 guesses with the bonds half made, and refined the lowest, which it also tried at 24 other places. Another learned potential climbed from 32 copies of the lowest tops. DFT tried 3 of the lowest paths, and a lower one may exist. Moves between sites and conformers are taken to be faster than the step. One calculator jumped between all these structures, which is the likely cause of any warning on its trajectory's energy.", "known_errors": ["Against 15 barriers of small molecules on Ru, Rh, Ir and NiAl, derived from measurements (three are those of functionals that match molecular beams, one of them RPBE), the mean absolute error was 0.41 eV (46% of the mean size) in rev-vdW-DF2, 0.50 (55%) in r²SCAN+rVV10, 0.35 (39%) in optB88-vdW and 0.16 (18%) in RPBE. On average rev-vdW-DF2 put the 7 from the gas 0.56 eV (77%) too low, the 5 splittings on the surface 0.29 eV (31%) too low and the 3 recombinations 0.28 eV (22%) too high. In rev-vdW-DF2, 29 differences between them of over 0.2 eV (0.87 on average) were 58% off, and 86% had the right sign. So rev-vdW-DF2 missed our pass mark (0.2 eV and 25%, with differences under 50% off and 85% right in sign). RPBE met it. Trends between faces are barely tested. No measured case had a halogen, a precursor or a large ligand, or was on Mo or a silicide.", "A random 162 steps were searched again on PET-MAD alone, about three times as hard and from another seed. In rev-vdW-DF2 its top was over 0.1 eV lower (about 14% of a typical barrier) in 24, and that much higher in 11. Only 10 of the lower ones were converged saddles that lead to the products, and those were at most 0.5 eV lower.", "As a test of the program alone, VASP made r²SCAN+rVV10 single points on the same structures for 1099 steps of smaller fragments without spin. Its barriers differed from our DFT code's by a mean 0.004 eV (0.6% of their mean size), and by at most 0.03."], "outcome": "The top is a saddle that was converged on DFT's forces, with a negative curvature along its mode. DFT relaxations from its two sides gave the structures before and after it. Those could stop at 0.05 eV/Å, so either may be a shelf and no true minimum.", "top_above_the_reactants_eV": {"rev-vdW-DF2": 1.31, "r²SCAN+rVV10": 1.37, "optB88-vdW": 1.3, "RPBE": 1.28, "range": "0.09 eV, 7% of their mean size (0.07 eV without RPBE)"}, "reaction_energy_eV": {"rev-vdW-DF2": 0.58, "r²SCAN+rVV10": 0.59, "optB88-vdW": 0.58, "RPBE": 0.49, "range": "0.10 eV, 18% of their mean size (0.01 eV without RPBE)", "signs": "agree"}, "rates": {"about": "By transition-state theory, at kT/h over the highest in free energy of the top and the two sides, with no tunnelling, diffusion or count of equivalent paths. Where two fragments meet, a constant is per site, and is to be multiplied by both coverages. The adsorbate's atoms vibrate harmonically on a rigid slab, with imaginary modes and those under 50 cm⁻¹ raised to that, which understates the entropy of what is loosely bound.", "°C": [200, 300, 400], "forward": {"rev-vdW-DF2_zero_point_change_to_the_top_eV": -0.06, "rev-vdW-DF2_prefactor_over_the_top_at_300_°C_per_s": "1.2e+12", "log10_rate_constant_per_s": {"rev-vdW-DF2": [-1.2, 1.1, 2.8], "r²SCAN+rVV10": [-1.8, 0.6, 2.3], "optB88-vdW": [-1.0, 1.3, 2.9], "RPBE": [-0.9, 1.4, 2.9], "range": [0.9, 0.8, 0.6], "range_without_RPBE": [0.8, 0.7, 0.6]}}, "backward": {"rev-vdW-DF2_zero_point_change_to_the_top_eV": -0.05, "rev-vdW-DF2_prefactor_over_the_top_at_300_°C_per_s": "1.9e+12", "log10_rate_constant_per_s": {"rev-vdW-DF2": [5.1, 6.3, 7.2], "r²SCAN+rVV10": [4.5, 5.9, 6.8], "optB88-vdW": [5.2, 6.4, 7.3], "RPBE": [4.4, 5.7, 6.7], "range": [0.8, 0.7, 0.6], "range_without_RPBE": [0.7, 0.5, 0.5]}}}, "in_rev-vdW-DF2": {"apart": {"CH3O*": "O to 2 Ta", "NH3*": "N to 1 Ta", "CH3OH*": "O to 1 Ta", "NH2*": "N to 2 Ta"}, "along_the_path": {"before": {"eV_against_the_top_on_the_structures_mesh": -1.17, "parting_N6–H9_Å": 1.03, "forming_O5–H9_Å": 3.34, "bonded": "O to 2 Ta; N to 1 Ta"}, "top": {"eV_against_the_top_on_the_structures_mesh": 0.0, "parting_N6–H9_Å": 1.85, "forming_O5–H9_Å": 1.04, "bonded": "O to 2 Ta; N to 1 Ta"}, "after": {"eV_against_the_top_on_the_structures_mesh": -0.59, "parting_N6–H9_Å": 5.14, "forming_O5–H9_Å": 0.98, "bonded": "O to 1 Ta; N to 2 Ta"}}, "at_the_top": {"bonds_to_the_slab_Å": {"O5–Ta(s)": [2.34, 2.62], "N6–Ta(s)": [2.12]}, "own_bonds_Å": {"C1–H2": 1.1, "C1–H3": 1.09, "C1–H4": 1.1, "C1–O5": 1.46, "N6–H7": 1.02, "N6–H8": 1.02, "O5–H9": 1.04}, "bader_charge_e": -0.59, "bader_charges_e": {"C1": 0.41, "H2": 0.03, "H3": 0.07, "H4": 0.04, "O5": -1.17, "N6": -1.24, "H7": 0.34, "H8": 0.34, "H9": 0.59}, "work_function_eV": {"clean": 4.28, "with_it": 3.5}, "d_band_centre_of_the_bonded_atoms_when_clean_eV": 0.84, "largest_move_of_a_slab_atom_Å": 0.17, "wavenumbers_cm-1": "65i 92 111 136 175 193 236 288 470 516 632 728 923 946 1120 1131 1402 1412 1428 1444 1479 2495 2956 3040 3064 3352 3450", "structure_Å": "C1 0.00 0.00 2.20; H2 0.71 0.40 2.94; H3 -0.67 0.78 1.82; H4 -0.60 -0.81 2.63; O5 0.75 -0.52 1.06; N6 1.06 -3.34 1.45; H7 0.13 -3.59 1.81; H8 1.74 -3.43 2.21; H9 1.04 -1.50 1.26; Ta(s) -0.59 -1.62 -0.90; Ta(s) 1.71 0.91 -0.52; Ta(s) 1.65 -4.11 -0.43"}}, "run_times": ["a search for a fragment's poses with the learned potential PET-MAD (101 atoms): 233 s on 16 vCPUs (AMD EPYC).", "a search for a step's saddles with the learned potential PET-MAD (105 atoms): 2,484 s on 16 vCPUs (Intel Xeon).", "rev-vdW-DF2 search for a saddle and its ends in our DFT code, with the learned potential PET-MAD choosing the steps, 2 runs (105 atoms): 1,009 to 1,209 s each on 16 vCPUs (AMD EPYC).", "rev-vdW-DF2 relaxation of a slab in our DFT code (96 atoms): 72 s on 16 vCPUs (AMD EPYC).", "rev-vdW-DF2 single point on a slab in our DFT code, with a search for lower electronic states, 3 runs (96 to 105 atoms): 51 to 1,091 s each on 16 vCPUs (Intel Xeon).", "r²SCAN+rVV10 single point on a slab in our DFT code, with a search for lower electronic states, 2 runs (96 to 105 atoms): 514 to 588 s each on 16 vCPUs (Intel Xeon).", "optB88-vdW single point on a slab in our DFT code, with a search for lower electronic states, 2 runs (96 to 105 atoms): 77 to 78 s each on 16 vCPUs (AMD EPYC).", "RPBE single point on a slab in our DFT code, with a search for lower electronic states, 2 runs (96 to 105 atoms): 90 to 153 s each on 16 vCPUs (AMD EPYC, Intel Xeon).", "searches for saddles and their ends with a learned potential, and not DFT (105 atoms): 44 s on one shared H100.", "rev-vdW-DF2 force constants of an adsorbate by finite differences in our DFT code, 2 runs (105 atoms): 795 to 2,484 s each on 16 vCPUs (AMD EPYC, Intel Xeon)."]}